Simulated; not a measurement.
{"formula": "Co5RhO8", "space_group": "R-3m", "property": "band gap", "method": {"name": "HSE06, without phonons or spin–orbit coupling", "program": "dft", "known_error": "In our tests on 44 magnetic insulators of 3d metals, HSE06 missed the measured gap, mostly an edge of absorption, by 0.7 eV on average, and was usually too wide."}, "notes": ["Whether the gap is direct is judged in the zone of the magnetic cell, which is twice as large as the crystal's primitive cell and folds its bands.", "Excitations within a partly filled d shell can absorb light far below this gap.", "The remaining notes are on the crystal's structure and ground state.", "r²SCAN+U can choose the wrong magnetic order, or give one to a crystal that really has none."], "structure": {"cell": {"a": 5.742, "c": 14.481}, "sites": [["Co", "6c", 0, 0, 0.3736], ["Co", "9d", 0.5, 0, 0.5], ["Rh", "3a", 0, 0, 0], ["O", "6c", 0, 0, 0.2366], ["O", "18h", 0.152, 0.848, 0.0929]], "relaxed_in": "r²SCAN+U (U = 2.3 eV on Co)", "starting_structure": "a guess, made by putting other elements into another crystal's structure, and relaxing or resizing it with learned potentials"}, "values": {"band_gap_eV": 3.02, "gap_type": "indirect, but nearly direct", "least_direct_gap_eV": 3.04, "sizes_of_the_largest_moments_within_atomic_spheres_μB": {"Co": 2.49}}, "ground_state": {"method": "r²SCAN+U", "program": "dft", "energy_above_hull_meV_per_atom": 3, "band_gap_eV": 1.65, "magnetic_order": "antiferromagnetic"}, "run_times": {"this_property": ["HSE06 single point with band energies (28 atoms, 32 k-points, bands at 1 k-point, spin-polarised): 93 s on 16 vCPUs (AMD EPYC)."]}}